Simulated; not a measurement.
{"formula": "ScRhGe", "space_group": "Ima2", "property": "electric field gradients and quadrupole couplings", "method": {"name": "r²SCAN", "program": "dft", "known_error": "In our tests on 74 crystals, 83 quadrupole couplings of various elements lay typically 10% from the measured ones, and within 25% four times in five, though small ones can be far off."}, "notes": ["The gradients are for atoms at rest. Vzz is the tensor's principal value of largest size. A coupling is the size of eQVzz/h, for the isotope's tabulated quadrupole moment Q (Stone, IAEA, INDC(NDS)-0833, 2021). A site's number counts its element's sites in the structure's order."], "caution": "Some of these results are doubtful; see the notes after them.", "structure": {"cell": {"a": 7.622, "b": 11.549, "c": 6.686}, "sites": [["Sc", "4b", 0.25, 0.001, 0], ["Sc", "4b", 0.25, 0.2217, 0.353], ["Sc", "4b", 0.25, 0.699, 0.8817], ["Rh", "4a", 0, 0, 0.3365], ["Rh", "8c", 0.0229, 0.6218, 0.2021], ["Ge", "4b", 0.25, 0.0221, 0.5828], ["Ge", "8c", 0.0024, 0.6669, 0.5791]], "relaxed_in": "r²SCAN", "starting_structure": "a calculated one from the Open Quantum Materials Database"}, "values": {"sites": {"Sc1": {"Vzz_1e21_V_per_m2": -1.04, "asymmetry": 0.12, "Vzz_axis": "at 76° to its shortest bond (to Ge)", "isotope": "45Sc", "quadrupole_coupling_size_MHz": 5.56, "highest_NQR_line_MHz": 1.19}, "Sc2": {"Vzz_1e21_V_per_m2": -0.84, "asymmetry": 0.97, "isotope": "45Sc", "quadrupole_coupling_size_MHz": 4.47, "highest_NQR_line_MHz": 0.861}, "Sc3": {"Vzz_1e21_V_per_m2": -1.68, "asymmetry": 0.07, "Vzz_axis": "at 88° to its shortest bond (to Ge)", "isotope": "45Sc", "quadrupole_coupling_size_MHz": 8.92, "highest_NQR_line_MHz": 1.91}, "Rh1": {"Vzz_1e21_V_per_m2": 1.74, "asymmetry": 0.75}, "Rh2": {"Vzz_1e21_V_per_m2": 1.18, "asymmetry": 0.62}, "Ge1": {"Vzz_1e21_V_per_m2": -4.53, "asymmetry": 0.47, "isotope": "73Ge", "quadrupole_coupling_size_MHz": 21.5, "highest_NQR_line_MHz": 3.51}, "Ge2": {"Vzz_1e21_V_per_m2": -3.59, "asymmetry": 0.06, "isotope": "73Ge", "quadrupole_coupling_size_MHz": 17.0, "highest_NQR_line_MHz": 2.84}}}, "ground_state": {"method": "r²SCAN", "program": "dft", "energy_above_hull_meV_per_atom": 0, "magnetic_order": "none"}, "notes_on_the_results": {"notes": ["At Rh1, Rh2, Ge1 and Ge2, a coarser mesh of k-points may change the gradient by up to a quarter, or by 0.04 × 10²¹ V/m² where it is small.", "Where the asymmetry is near 1, Vzz's sign and axis say little."]}, "run_times": {"this_property": ["r²SCAN single point with electric field gradients, 2 runs (18 atoms): 33 s (300 k-points) and 70 s (720 k-points) on 16 vCPUs (Intel Xeon)."]}}